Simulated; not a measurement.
{"formula": "RbBe2(BO3)F2", "space_group": "R32", "property": "Seebeck coefficient against doping and temperature", "of": {"carriers": "holes"}, "method": {"name": "Boltzmann equation at a constant relaxation time, on HSE06's bands with spin–orbit coupling, as our own script fitted them to its levels and r²SCAN's", "program": "The DFT code and BoltzTraP2 26.3.1", "known_error": "In our only tests with gaps over 1 eV in r²SCAN, on three oxides and TiCoSb, whose gaps reach 2.2 eV, it fell short of all 14 measured coefficients, typically by a third."}, "notes": ["BoltzTraP2 interpolated the bands from 93 k-points that symmetry leaves distinct, and misses further points near the edges by about 1 meV.", "Each mass is that of one parabolic band with as many holes and the same conductivity or Seebeck coefficient.", "While one sign of carrier conducts, the coefficient depends on how the relaxation time changes with energy, and not on its length. The second set of values has scattering in proportion to the density of states, which in doped crystals missed measurements by more, nearly always falling short, and sometimes had the wrong sign.", "Doping only moves the Fermi level in the static crystal's bands, which is crude at 10²¹ per cm³. Phonon drag and polarons are left out, and whether the crystal can be so doped or so heated isn't calculated.", "The remaining notes are on the crystal's structure and ground state.", "The gap in r²SCAN is typically 20 to 30% too narrow, by our tests."], "caution": "Some of these results are doubtful; see the notes after them.", "values": {"net_doping_per_cm3": [1e+18, 1e+19, 1e+20, 1e+21], "seebeck_coefficient_microvolt_per_K": {"300 K": [717, 519, 321, 129], "600 K": [780, 582, 383, 187], "900 K": [820, 622, 424, 227]}, "seebeck_coefficient_with_scattering_by_density_of_states_microvolt_per_K": {"300 K": [680, 482, 288, 109], "600 K": [749, 550, 352, 156], "900 K": [786, 588, 390, 192]}, "seebeck_coefficient_by_axis_microvolt_per_K": {"a": {"300 K": [718, 519, 322, 129], "600 K": [780, 581, 383, 187], "900 K": [820, 622, 423, 227]}, "c": {"300 K": [654, 456, 266, 158], "600 K": [836, 638, 442, 268], "900 K": [901, 703, 506, 312]}}, "conductivity_over_relaxation_time_1e18_per_ohm_m_s": {"300 K": [0.0089, 0.089, 0.88, 8.2], "600 K": [0.0072, 0.072, 0.71, 6.6], "900 K": [0.0056, 0.056, 0.55, 5.2]}, "conductivity_over_relaxation_time_by_axis_1e18_per_ohm_m_s": {"a": {"300 K": [0.013, 0.13, 1.3, 12], "600 K": [0.011, 0.11, 1.1, 9.9], "900 K": [0.0083, 0.083, 0.82, 7.7]}, "c": {"300 K": [0.00012, 0.0012, 0.011, 0.067], "600 K": [9.2e-05, 0.00092, 0.0092, 0.091], "900 K": [0.0001, 0.001, 0.01, 0.1]}}, "fermi_level_below_the_valence_band_top_eV": {"300 K": [-0.15, -0.09, -0.03, 0.05], "600 K": [-0.36, -0.24, -0.12, 0.01], "900 K": [-0.59, -0.41, -0.23, -0.04]}, "conductivity_mass_in_electron_masses": {"300 K": [3.2, 3.2, 3.2, 3.4], "600 K": [3.9, 3.9, 3.9, 4.2], "900 K": [5.1, 5.1, 5.1, 5.4]}, "seebeck_mass_in_electron_masses": {"300 K": [5.7, 5.7, 5.6, 5.0], "600 K": [4.6, 4.6, 4.6, 4.3], "900 K": [4.2, 4.2, 4.2, 4.0]}, "highest_power_factor_over_relaxation_time_1e10_W_per_m_K2_s": {"300 K": 15, "600 K": 23, "900 K": 27}, "doping_at_that_power_factor_per_cm3": {"300 K": 6e+20, "600 K": 1e+21, "900 K": 1e+21}, "seebeck_coefficient_at_that_power_factor_microvolt_per_K": {"300 K": 173, "600 K": 187, "900 K": 227}, "gap_of_these_bands_eV": 7.93}, "structure": {"cell": {"a": 4.442, "c": 19.744}, "sites": [["Rb", "3a", 0, 0, 0], ["Be", "6c", 0, 0, 0.1952], ["B", "3b", 0, 0, 0.5], ["O", "9e", 0.3087, 0, 0.5], ["F", "6c", 0, 0, 0.2725]], "relaxed_in": "r²SCAN", "starting_structure": "a measured one from the Crystallography Open Database"}, "ground_state": {"method": "r²SCAN", "program": "dft", "energy_above_hull_meV_per_atom": 0, "magnetic_order": "none"}, "notes_on_the_results": {"notes": ["The bands are r²SCAN's, corrected by a fit to HSE06's own levels at 56 k-points. Near the edges the fit misses a point that is left out of it by about 1 meV, on average.", "The bands have a gap of 7.93 eV, against a gap of 6.75 eV in r²SCAN with spin–orbit coupling.", "Within 0.3 eV of their top, the valence bands have maxima at the zone-boundary point k = (0, 0, 1.5) (one valley, shared by 2 bands). Here k is in the reciprocal axes of the conventional cell. Valleys with a barrier of under 15 meV between them count as one.", "The values without an axis are for grains of all orientations side by side. It can conduct under 5% as well along c as it does at best, so the coefficient there is of little use.", "The highest power factor is sought among the dopings of 10¹⁷ to 10²¹ per cm³ that give the coefficient the carriers' own sign, and leave the Fermi level within 0.5 eV of the gap. At 600 and 900 K it is still rising at one of those limits."]}, "run_times": {"this_property": ["r²SCAN+SOC single point with band energies, 2 runs (9 atoms, 108 k-points): 7 s (bands at 55 k-points) and 9 s (bands at 48 k-points) on 16 vCPUs (AMD EPYC).", "r²SCAN+SOC single point with band energies, 2 runs (9 atoms, 108 k-points): 10 s (bands at 8 k-points) and 13 s (bands at 18 k-points) on 4 vCPUs (AMD EPYC).", "Gaussian-process model of a hybrid's correction to the bands, 3 runs: 2 s each on 4 vCPUs (Intel Xeon), summing to 6 s.", "HSE06+SOC single point with band energies, 2 runs (9 atoms, 49 k-points, light settings): 53 s (bands at 20 k-points) and 60 s (bands at 28 k-points) on 16 vCPUs (AMD EPYC).", "BoltzTraP2, band interpolation and Boltzmann transport (9 atoms, 10 bands, 93 irreducible k-points): 8 s on 4 vCPUs (Intel Xeon).", "BoltzTraP2, band interpolation and search for valleys (9 atoms, 10 bands, 93 irreducible k-points): 5 s on 4 vCPUs (Intel Xeon).", "Together these used 37 vCPU-minutes."]}}